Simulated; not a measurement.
{"formula": "NiRuIr4", "space_group": "Pmmm", "property": "Mössbauer parameters", "of": {"nucleus": "99Ru"}, "method": {"name": "r²SCAN", "program": "dft", "known_error": "In our tests its isomer shifts missed 11 measured ones by 0.06 mm/s on average, of a range of 1.9."}, "notes": ["The parameters are for atoms at rest. Velocities are for the γ ray of 89.4 keV. The coupling is eQVzz, for the excited level's tabulated quadrupole moment Q of +231 mb (Stone, IAEA, INDC(NDS)-0833, 2021).", "The hyperfine field rests on the calculated magnetic order, leaves out its orbital and dipolar parts, which can be as large, and isn't given as a value. In our tests on two oxides, with parallel spins, it was 0.9 and 2.9 times the measured one.", "The isomer shift is against Ru metal, from the density at the nucleus by a straight line that is fitted to the measured shifts of 11 sites. Four of those are complex ions, which we calculated in salts of our own choice. We haven't compared this nucleus's calculated couplings with measured ones.", "Spin–orbit coupling is left out, which can move the gradients at and beside Ir. In our tests it moved some heavy elements' by next to nothing, and Bi's in Bi₂Se₃ by over half.", "The gradients are those of the magnetic state, whose order, uneven filling of the orbitals or slight distortion can give a site a gradient or an asymmetry that the structure's symmetry forbids."], "caution": "The crystal's structure or ground state is in some doubt; see the notes after the results.", "values": {"sites": {"Ru": {"isomer_shift_mm_per_s": -0.15, "quadrupole_coupling_mm_per_s": 0.18, "Vzz_1e21_V_per_m2": 2.29, "asymmetry": 0.31, "Vzz_axis": "along a (towards a neighbouring Ru)", "contact_hyperfine_field_T": null}}}, "structure": {"cell": {"a": 2.696, "b": 3.78, "c": 7.973}, "sites": [["Ni", "1a", 0, 0, 0], ["Ru", "1h", 0.5, 0.5, 0.5], ["Ir", "2q", 0, 0, 0.3305], ["Ir", "2t", 0.5, 0.5, 0.1614]], "relaxed_in": "r²SCAN", "starting_structure": "a calculated one from the Alexandria database"}, "ground_state": {"method": "r²SCAN", "program": "dft", "energy_above_hull_meV_per_atom": 39, "magnetic_order": "antiferromagnetic", "kind_of_order_is_decided_in_this_method": false}, "notes_on_the_results": {"notes": ["At Ru the calculation gives a contact hyperfine field of zero.", "By Löwdin's projections, Ru's d orbitals hold 7.25 electrons, and dxy + dx²−y² − (dxz + dyz)/2 − dz² is +0.05, with z along the axis of Vzz. These counts move charge from anions to cations, so they compare only between sites with like neighbours, and to about 0.03 electron. A positive imbalance makes Vzz more positive, but uneven p orbitals, which aren't counted, often outweigh it.", "The remaining notes are on the crystal's structure and ground state.", "The magnetic order is undecided, since the lowest states are too close to rank with confidence. Only some starts reach its moments, and DFT often gives such a metal moments that the real one lacks, so this one's may not be real.", "The moments vanish in a run with spin–orbit coupling, so the magnetic order that is given may exist only without it."]}, "run_times": {"this_property": ["r²SCAN single point with electric field gradients, 2 runs (12 atoms, spin-polarised): 33 s (1,152 k-points) and 46 s (720 k-points) on 16 vCPUs (AMD EPYC).", "r²SCAN single point (12 atoms, 720 k-points, spin-polarised): 51 s on 16 vCPUs (AMD EPYC).", "Together these used 35 vCPU-minutes."]}}